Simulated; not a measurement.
{"material": "amorphous SiO₂/largely crystalline HfO₂ with an oxide layer of 50% La and 50% Na", "family": "dipole layers between amorphous silica and largely crystalline hafnia", "design": {"dopant": "Na", "codopant": "La", "share": 50}, "added_cations_1e14_per_cm2": {"La": 3.63, "Na": 3.63}, "method": "Learned potentials made this structure. NEP89 quenched the two films, and PET-MAD relaxed them, and then, with every mass set to 25 u, melted the middle of the stack at 5000 K, held it at 3200 K for 4.5 ps, cooled it to 1400 K in 9 ps and then to 100 K, and relaxed it. r²SCAN at 500 eV (PAW, Γ point, dipole correction) then relaxed it for up to 12 steps, towards 0.12 eV/Å. Atoms tagged 0 stayed where the potentials put them, and those tagged 2 moved as one body. The undoped stacks' and crystalline oxides' values were calculated beforehand in the DFT code, with the same PAW files. A threshold shift is the vacuum step of a blank, which is the same stack with a layer of HfO₂, less this stack's.", "check_against_measurements": "This method missed its check: for six elements, differences between mean shifts were 0.32 V off, where 0.25 was allowed and predicting no change gives 0.44. That supports a large change's direction, and not its size. The other quantities are unchecked. No measured shift was compared for Na.", "limits": "There is no silicon channel, gate metal or fixed charge, and the layer was put at the interface by hand. The potentials have no explicit long-range electrostatics. PET-MAD's energies favour large dipoles more than r²SCAN's do, so it probably exaggerates differences between layers. The slab's free faces can set its gap. The melt's height is fixed by an assumed volume for each oxide, which the added thickness mostly repeats.", "note": "This is one small glass. Its step scatters from glass to glass by 0.6 to 1.2 V, depending on the layer, so only the mean of many is a prediction. A state's shares are as the DFT code divides it among the atoms, and another division would give other shares.", "zero_of_the_shifts": "The blank only adds HfO₂ to HfO₂, which should shift nothing, yet its vacuum step lies 0.26 ± 0.05 V from that of the stack with no layer, for an unknown cause. So the zero of these shifts is unsure by about that much, and those from the blank were mostly more negative than the measured ones.", "threshold_shift_of_all_cells_V": {"mean": -1.167, "standard_error": 0.083, "cells": 125, "mean_from_the_stack_with_no_layer": -0.897}, "r2SCAN": {"vacuum_step_hafnia_less_silica_eV": -0.373, "slab_gap_eV": 3.786, "highest_filled_state_shares": {"O": 0.94, "Si": 0.04, "Hf": 0.0, "La": 0.01, "Na": 0.01}, "lowest_empty_state_shares": {"O": 0.66, "Si": 0.26, "Hf": 0.03, "La": 0.02, "Na": 0.03}, "threshold_shift_V": -1.489, "largest_force_left_eV_per_angstrom": 0.047, "dopants": {"La": {"effective_coordination_number": 5.55, "oxygen_bond_angstrom": 2.437, "share_of_its_oxygens_on_Si": 0.45, "share_of_its_oxygens_on_Hf": 0.68}, "Na": {"effective_coordination_number": 4.33, "oxygen_bond_angstrom": 2.376, "share_of_its_oxygens_on_Si": 0.72, "share_of_its_oxygens_on_Hf": 0.44}}, "Si_O_Si_bridges": 42, "oxygens_on_one_Si": 12, "O_O_bonds": 0}, "structure_from_the_learned_potentials": {"cell_angstrom": [10.5, 10.5, 29.0], "elements": "O O O O Si O Si O O O O O Si O O Si Si Si O Si Si O O O Si O Si O O Si O O O Si O O O O O Si Si O O Si O O O O O Si Si O O O O O O Si Si O Si O O O Si Si O O Si O O Si O Hf Hf O O O O O O O O O O O O Hf O O Hf Hf O O O Hf Hf O O Hf O Hf Hf O Hf Hf Hf Hf O O Hf O Hf O O O O O O O O O O Hf O O O O Hf Hf Hf Hf O O O O Hf O Hf O O Hf O O O La O La O O O Na O O Na Na Na La O La", "tags": "0100111100100001010001101111000100100000111011001000101111110001101011012121122222111221122212221112111211211122221211112111212221121222222121111111111111111111", "positions_angstrom": [[7.958, 3.794, 7.769], [6.011, 8.404, 10.135], [5.118, 6.359, 5.469], [9.864, 5.05, 6.218], [2.965, 9.528, 9.734], [1.032, 2.79, 10.01], [4.479, 4.512, 10.284], [5.931, 0.608, 12.066], [9.252, 0.925, 7.92], [0.346, 1.408, 5.787], [4.271, 4.005, 11.837], [6.62, 9.999, 7.783], [1.799, 3.466, 8.731], [5.679, 4.941, 7.558], [5.818, 0.955, 5.61], [9.187, 8.228, 12.377], [1.825, 1.175, 6.465], [4.841, 7.63, 10.964], [1.164, 7.209, 6.676], [4.845, 2.131, 6.16], [5.746, 4.946, 5.925], [5.902, 3.773, 9.797], [5.133, 3.582, 14.299], [1.703, 10.051, 6.47], [1.052, 1.273, 10.704], [4.598, 6.124, 10.37], [8.002, 5.615, 11.75], [6.524, 5.158, 12.396], [5.318, 7.782, 7.798], [0.31, 5.913, 7.25], [3.46, 8.271, 6.124], [1.387, 4.143, 13.859], [8.858, 8.914, 8.949], [5.643, 9.071, 8.732], [9.935, 8.763, 13.68], [2.117, 8.838, 8.549], [7.311, 4.863, 5.46], [4.976, 3.59, 5.408], [1.847, 2.175, 7.753], [2.095, 8.552, 6.95], [9.18, 7.41, 9.596], [5.351, 7.697, 12.474], [7.841, 0.62, 10.232], [9.296, 1.217, 6.291], [8.916, 4.324, 11.795], [3.28, 3.928, 9.347], [4.357, 10.012, 9.05], [9.771, 6.56, 8.275], [8.031, 6.384, 10.252], [6.4, 3.652, 8.242], [5.002, 7.804, 6.198], [8.697, 2.614, 5.714], [10.016, 7.826, 10.966], [8.28, 0.032, 5.741], [10.398, 0.303, 10.124], [8.397, 1.087, 12.988], [3.409, 8.415, 10.824], [9.034, 0.034, 9.287], [7.46, 0.306, 11.879], [9.764, 4.612, 15.277], [6.719, 10.214, 6.145], [3.318, 1.574, 5.887], [5.481, 2.404, 7.67], [1.028, 1.49, 12.28], [4.609, 7.526, 13.898], [8.514, 4.124, 6.272], [2.418, 0.415, 10.338], [6.064, 8.851, 5.521], [5.155, 4.653, 13.083], [8.49, 6.781, 12.793], [1.253, 4.799, 7.982], [0.91, 4.756, 15.259], [6.29, 2.42, 21.768], [8.951, 9.516, 19.392], [7.755, 2.418, 23.16], [4.744, 2.76, 17.336], [2.153, 9.699, 16.28], [1.037, 5.92, 21.771], [1.038, 9.425, 21.768], [1.04, 2.424, 21.778], [9.013, 9.434, 21.57], [3.801, 7.674, 23.527], [0.109, 0.933, 15.569], [7.728, 0.587, 19.107], [4.802, 9.052, 17.57], [6.607, 4.166, 23.59], [3.764, 9.435, 21.571], [1.034, 0.584, 17.321], [4.93, 6.142, 17.635], [3.8, 4.172, 23.537], [5.177, 7.669, 22.061], [7.76, 5.917, 23.159], [7.369, 5.765, 16.534], [1.362, 7.673, 23.58], [9.016, 2.421, 21.578], [5.171, 0.671, 22.06], [8.43, 4.15, 16.811], [7.774, 7.594, 18.863], [3.446, 8.624, 14.073], [10.421, 0.673, 22.062], [4.665, 0.714, 19.802], [6.516, 7.544, 17.126], [3.831, 9.295, 19.365], [6.613, 7.668, 23.586], [4.113, 6.008, 19.462], [4.148, 9.714, 15.706], [7.76, 9.422, 23.157], [3.972, 2.492, 19.221], [10.133, 0.695, 19.961], [2.095, 9.914, 18.753], [2.51, 5.92, 23.157], [6.287, 9.42, 21.771], [2.508, 2.422, 23.165], [9.047, 4.172, 23.534], [4.944, 4.123, 19.963], [1.356, 0.67, 23.589], [5.117, 7.703, 20.004], [7.51, 2.669, 15.895], [10.122, 5.555, 17.866], [2.752, 4.699, 18.603], [9.047, 0.67, 23.535], [2.056, 2.106, 18.552], [7.947, 4.131, 18.862], [8.93, 5.982, 19.444], [6.604, 0.671, 23.586], [9.862, 2.552, 17.819], [3.798, 0.673, 23.533], [1.359, 4.174, 23.592], [10.425, 7.673, 22.058], [8.769, 2.222, 19.496], [0.955, 3.844, 18.369], [10.424, 4.17, 22.066], [10.159, 7.657, 19.862], [9.014, 5.923, 21.574], [9.052, 7.674, 23.527], [3.767, 5.918, 21.574], [2.508, 9.425, 23.155], [3.764, 2.425, 21.579], [5.172, 4.167, 22.065], [7.952, 8.468, 16.217], [6.288, 5.916, 21.775], [5.556, 2.011, 15.64], [2.717, 7.427, 19.16], [4.311, 5.882, 13.843], [6.103, 0.141, 15.644], [3.747, 4.886, 16.218], [3.783, 1.121, 15.16], [1.121, 7.768, 17.666], [7.972, 9.235, 12.006], [10.292, 4.145, 20.016], [10.07, 9.698, 17.727], [5.18, 1.425, 10.201], [1.527, 3.739, 16.401], [1.592, 6.165, 15.746], [1.366, 9.895, 13.979], [8.909, 6.825, 14.994], [2.898, 2.398, 13.367], [8.577, 10.382, 15.215], [5.412, 7.794, 15.274], [9.873, 2.898, 13.25]]}, "structure_after_r2SCAN": {"cell_angstrom": [10.5, 10.5, 29.0], "elements": "O O O O Si O Si O O O O O Si O O Si Si Si O Si Si O O O Si O Si O O Si O O O Si O O O O O Si Si O O Si O O O O O Si Si O O O O O O Si Si O Si O O O Si Si O O Si O O Si O Hf Hf O O O O O O O O O O O O Hf O O Hf Hf O O O Hf Hf O O Hf O Hf Hf O Hf Hf Hf Hf O O Hf O Hf O O O O O O O O O O Hf O O O O Hf Hf Hf Hf O O O O Hf O Hf O O Hf O O O La O La O O O Na O O Na Na Na La O La", "tags": "0100111100100001010001101111000100100000111011001000101111110001101011012121122222111221122212221112111211211122221211112111212221121222222121111111111111111111", "positions_angstrom": [[7.958, 3.794, 7.769], [6.052, 8.394, 10.104], [5.118, 6.359, 5.469], [9.864, 5.05, 6.218], [2.981, 9.499, 9.736], [1.053, 2.765, 10.007], [4.49, 4.486, 10.232], [5.973, 0.501, 12.068], [9.252, 0.925, 7.92], [0.346, 1.408, 5.787], [4.304, 3.952, 11.767], [6.62, 9.999, 7.783], [1.799, 3.466, 8.731], [5.679, 4.941, 7.558], [5.818, 0.955, 5.61], [9.261, 8.171, 12.319], [1.825, 1.175, 6.465], [4.888, 7.579, 10.897], [1.164, 7.209, 6.676], [4.845, 2.131, 6.16], [5.746, 4.946, 5.925], [5.921, 3.749, 9.786], [5.299, 3.504, 14.166], [1.703, 10.051, 6.47], [1.074, 1.24, 10.684], [4.619, 6.092, 10.277], [8.073, 5.576, 11.673], [6.598, 5.092, 12.272], [5.318, 7.782, 7.798], [0.31, 5.913, 7.25], [3.46, 8.271, 6.124], [1.523, 4.09, 13.614], [8.858, 8.914, 8.949], [5.643, 9.071, 8.732], [10.055, 8.693, 13.594], [2.117, 8.838, 8.549], [7.311, 4.863, 5.46], [4.976, 3.59, 5.408], [1.847, 2.175, 7.753], [2.095, 8.552, 6.95], [9.19, 7.411, 9.576], [5.473, 7.589, 12.37], [7.841, 0.602, 10.208], [9.296, 1.217, 6.291], [9.001, 4.297, 11.67], [3.294, 3.912, 9.295], [4.357, 10.012, 9.05], [9.771, 6.56, 8.275], [8.038, 6.391, 10.208], [6.4, 3.652, 8.242], [5.002, 7.804, 6.198], [8.697, 2.614, 5.714], [10.085, 7.785, 10.908], [8.28, 0.032, 5.741], [10.415, 0.285, 10.095], [8.466, 1.029, 12.913], [3.451, 8.363, 10.788], [9.041, 0.025, 9.278], [7.506, 0.236, 11.852], [9.953, 4.568, 15.074], [6.719, 10.214, 6.145], [3.318, 1.574, 5.887], [5.481, 2.404, 7.67], [1.061, 1.414, 12.259], [4.737, 7.418, 13.79], [8.514, 4.124, 6.272], [2.434, 0.387, 10.324], [6.064, 8.851, 5.521], [5.251, 4.574, 12.968], [8.566, 6.724, 12.734], [1.253, 4.799, 7.982], [1.101, 4.718, 15.018], [6.51, 2.285, 21.514], [9.134, 9.362, 19.148], [7.975, 2.282, 22.907], [4.977, 2.628, 17.129], [2.371, 9.647, 16.105], [1.257, 5.785, 21.518], [1.258, 9.289, 21.514], [1.26, 2.288, 21.524], [9.233, 9.298, 21.316], [4.021, 7.539, 23.273], [0.324, 0.848, 15.415], [7.943, 0.455, 18.834], [4.993, 8.94, 17.364], [6.828, 4.03, 23.336], [3.984, 9.299, 21.318], [1.207, 0.476, 17.18], [5.123, 6.009, 17.406], [4.02, 4.037, 23.284], [5.397, 7.533, 21.808], [7.98, 5.782, 22.906], [7.57, 5.669, 16.366], [1.583, 7.538, 23.326], [9.236, 2.286, 21.325], [5.391, 0.535, 21.806], [8.625, 4.065, 16.602], [7.973, 7.483, 18.687], [3.578, 8.514, 13.938], [10.642, 0.538, 21.809], [4.869, 0.588, 19.557], [6.681, 7.451, 16.969], [4.025, 9.165, 19.144], [6.833, 7.533, 23.332], [4.325, 5.871, 19.232], [4.333, 9.64, 15.511], [7.98, 9.287, 22.903], [4.176, 2.371, 19.0], [10.346, 0.563, 19.695], [2.273, 9.77, 18.57], [2.73, 5.785, 22.903], [6.507, 9.284, 21.518], [2.728, 2.286, 22.912], [9.267, 4.037, 23.28], [5.175, 3.989, 19.72], [1.576, 0.535, 23.335], [5.34, 7.568, 19.747], [7.758, 2.59, 15.609], [10.312, 5.427, 17.625], [2.972, 4.532, 18.402], [9.267, 0.534, 23.281], [2.266, 1.992, 18.306], [8.16, 3.994, 18.642], [9.139, 5.86, 19.211], [6.824, 0.535, 23.332], [10.084, 2.422, 17.59], [4.018, 0.538, 23.28], [1.579, 4.039, 23.338], [10.645, 7.538, 21.804], [8.977, 2.085, 19.254], [1.156, 3.728, 18.123], [10.644, 4.035, 21.812], [10.376, 7.523, 19.612], [9.234, 5.788, 21.32], [9.272, 7.539, 23.274], [3.987, 5.783, 21.32], [2.729, 9.29, 22.902], [3.985, 2.29, 21.326], [5.392, 4.031, 21.811], [8.121, 8.366, 16.088], [6.508, 5.781, 21.521], [5.789, 1.895, 15.438], [2.931, 7.29, 18.946], [4.406, 5.789, 13.728], [6.314, 0.036, 15.522], [3.936, 4.723, 16.041], [4.018, 1.039, 14.924], [1.34, 7.664, 17.447], [8.05, 9.176, 11.941], [10.514, 4.026, 19.769], [10.244, 9.546, 17.479], [5.254, 1.396, 10.234], [1.718, 3.688, 16.158], [1.774, 6.118, 15.511], [1.508, 9.842, 13.849], [9.138, 6.77, 14.898], [2.956, 2.302, 13.296], [8.775, 10.301, 15.142], [5.598, 7.694, 15.112], [9.921, 2.861, 13.172]]}, "run_times": ["melt and quench of 2 cells with the learned potential PET-MAD, 64 runs (160 atoms): 2,275 to 6,032 s each on 4 vCPUs (AMD EPYC, Intel Xeon).", "r²SCAN relaxation, 125 runs (160 atoms): 146 to 963 s each on 16 vCPUs (AMD EPYC, Intel Xeon).", "HSE06 single point, 4 runs (160 atoms): 442 to 851 s each on 16 vCPUs (AMD EPYC, Intel Xeon)."]}